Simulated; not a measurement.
{"formula": "BaLa3Ru", "space_group": "C2/m", "property": "relaxed structure and formation energy", "method": {"name": "r²SCAN", "program": "dft", "known_error": "On alloys and other crystals with few anions or none in our tests, it missed measured formation enthalpies by 0.05 eV per atom and volumes by 1.5% on average. Its competing phases and elements may have used any of our builds. Put on one zero, their energies agreed within 0.13 meV per atom in nine of ten, but about one magnetic run in fifty ended in another state."}, "notes": ["A learned potential took the relaxation's first steps, and DFT finished it. No distortion of lower symmetry was looked for, except any that an order of spins or orbitals brings, so the crystal may be unstable against one.", "The hull is built from a list of measured and predicted phases of these elements, in the same method. Most of those were relaxed by a learned potential and then loosely by DFT, which in a few left the potential's cell as it was.", "In our tests the cohesive energies of 22 transition metals missed by 0.4 eV per atom on average, and a compound carries its elements' errors in proportion.", "The states at the Fermi level are averaged over about 0.1 eV.", "A label such as La1 counts that element's sites, in the structure's order.", "The formation energy is relative to bcc Ba, double hcp La and hcp Ru.", "Our list of phases has no other structure of this formula, so none was compared."], "values": {"formation_energy_eV_per_atom": -0.141, "energy_above_hull_meV_per_atom": 77, "cohesive_energy_eV_per_atom": 4.17, "band_gap_eV": 0.0, "states_at_fermi_level_per_eV_per_atom": 1.23, "unenhanced_sommerfeld_coefficient_mJ_per_K2_per_mol_of_atoms": 2.89, "density_g_per_cm3": 5.53, "volume_Å3_per_atom": 39.34, "magnetic_order": "none", "kind_of_order_is_decided_in_this_method": false, "dimensions_of_bonding": 3, "is_polar": false, "nearest_neighbours_Å": {"La–Ru": 2.47, "Ba–La": 4.04}, "neighbours": {"Ba": "10 La at 4.04 to 4.43 Å and 2 Ba at 4.37 and 4.42 Å", "La1": "3 Ru (2 at 2.98 and 1 at 3.07 Å), 4 La (1 at 3.93, 2 at 3.94 and 1 at 3.95 Å) and 2 Ba at 4.04 and 4.06 Å", "La2": "2 Ru at 2.85 and 2.88 Å (166° apart), 10 La at 3.93 to 4.10 Å and 2 Ba at 4.05 Å", "La3": "1 Ru at 2.47 Å, 6 La at 4.00 to 4.35 Å and 6 Ba (2 at 4.09, 2 at 4.10 and 2 at 4.43 Å)", "Ru": "6 La (1 at 2.47 and 5 at 2.85 to 3.07 Å) [octahedron, uneven bonds, angles 81 to 99°]"}, "lowest_mixture_of_other_formulas": [{"formula": "La4Ru", "space_group": "I4_1/amd", "share_of_atoms": 0.5, "formation_energy_eV_per_atom": -0.244, "structure_is_from": "Alexandria"}, {"formula": "La2Ru", "space_group": "Pnma", "share_of_atoms": 0.3, "formation_energy_eV_per_atom": -0.319, "structure_is_from": "OQMD"}, {"formula": "Ba", "share_of_atoms": 0.2}], "energy_above_that_mixture_meV_per_atom": 77}, "structure": {"cell": {"a": 24.174, "b": 5.888, "c": 5.689, "beta": 103.65}, "sites": [["Ba", "4i", 0.0713, 0, 0.3182], ["La", "4i", 0.1942, 0, 0.9441], ["La", "4i", 0.3102, 0, 0.5586], ["La", "4i", 0.4304, 0, 0.1818], ["Ru", "4i", 0.3251, 0, 0.0706]], "relaxed_in": "r²SCAN", "before_relaxation": {"source": "a calculated one from the Alexandria database", "space_group": "C2/m", "cell": {"a": 23.825, "b": 5.803, "c": 5.718, "beta": 103.62}, "sites": [["Ba", "4i", 0.0681, 0, 0.3017], ["La", "4i", 0.1926, 0, 0.9395], ["La", "4i", 0.311, 0, 0.5464], ["La", "4i", 0.4336, 0, 0.1906], ["Ru", "4i", 0.323, 0, 0.0451]]}}, "notes_on_the_results": {"notes": ["The crystal's structure is within 0.1 Å of space group Imma.", "Without a learned potential's first steps, DFT ends in a similar structure, which isn't clearly lower.", "No lower state came from starting with parallel or opposed spins.", "Without a learned potential's first steps, moments of up to 0.05 μB survive, but gain under 1 meV per atom."]}, "run_times": {"relaxation_and_ground_state": ["The learned potential PET-MAD, first guess at the structure, which DFT may not use (10 atoms): 18 s on 4 vCPUs (AMD EPYC).", "r²SCAN single point, 4 runs (10 atoms): from 35 s (96 k-points, light settings) to 71 s (25 k-points, spin-polarised) on 4 vCPUs (Intel Xeon), summing to 3.2 min.", "r²SCAN single point, 20 runs (10 atoms, 96 k-points, spin-polarised, light settings): 20 to 88 s each on 16 vCPUs (Intel Xeon), summing to 12 min.", "r²SCAN relaxation, 7 runs (10 atoms): from 43 s (100 k-points, 9 steps) to 2.8 min (100 k-points, spin-polarised, 9 steps) on 16 vCPUs (Intel Xeon), summing to 9.5 min.", "r²SCAN single point with band energies (10 atoms, 135 k-points, bands at 146 k-points): 30 s on 16 vCPUs (Intel Xeon).", "Together these used 6.2 vCPU-hours."]}}